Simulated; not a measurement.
{"formula": "BaSrMg2F8", "space_group": "I-4", "property": "dielectric response", "method": {"name": "r²SCAN perturbation theory, at 0 K", "program": "dft", "known_error": "In our tests against measurements, in r²SCAN, electronic permittivities of main-group and closed-shell compounds were typically 4% too high (65 crystals), and static ones under 20 were 4% off (85, mostly measured at room temperature)."}, "notes": ["The indices and the reflectance, at normal incidence, hold well below the gap and above the vibrations, and the polarisability is by Clausius and Mossotti's relation. A single permittivity is a mean over directions, and the single index and the reflectance follow from the mean electronic permittivity. The principal indices are listed lowest first, and the birefringence is their spread.", "Tensors have x along a and y in the plane of a and b, and a Born tensor is that of the atom at its site's listed position, with a row for each direction of the field. An element's sites are numbered in the structure's order.", "The listed frequencies are harmonic, at Γ and transverse, with each degenerate set given once. Stability away from Γ wasn't calculated.", "The static permittivity is for a cell that keeps its shape, so it leaves out any part from a piezoelectric strain.", "The remaining notes are on the crystal's structure and ground state.", "The gap of a halide in r²SCAN is typically 25 to 35% too narrow, by our tests."], "structure": {"cell": {"a": 5.538, "c": 11.938}, "sites": [["Ba", "2a", 0, 0, 0], ["Sr", "2c", 0, 0.5, 0.25], ["Mg", "2b", 0, 0, 0.5], ["Mg", "2d", 0, 0.5, 0.75], ["F", "8g", 0.1442, 0.2478, 0.4137], ["F", "8g", 0.1668, 0.744, 0.8289]], "relaxed_in": "r²SCAN", "starting_structure": "a calculated one from the Alexandria database"}, "values": {"static_permittivity": 9.94, "electronic_permittivity": 2.08, "ionic_permittivity": 7.87, "refractive_index": 1.44, "principal_refractive_indices": [1.439, 1.439, 1.447], "birefringence": 0.008, "reflectance_below_the_gap": 0.033, "electronic_polarisability_Å3_per_formula_unit": 11.6, "static_permittivity_tensor": [[11.2, 0, 0], [0, 11.2, 0], [0, 0, 7.44]], "electronic_permittivity_tensor": [[2.07, 0, 0], [0, 2.07, 0], [0, 0, 2.09]], "born_charges_e": [{"site": "Ba", "mean": 2.54, "tensor": [[2.49, 0, 0], [0, 2.49, 0], [0, 0, 2.64]]}, {"site": "Sr", "mean": 2.39, "tensor": [[2.33, 0, 0], [0, 2.33, 0], [0, 0, 2.51]]}, {"site": "Mg1", "mean": 1.98, "tensor": [[2.03, 0.01, 0], [-0.01, 2.03, 0], [0, 0, 1.89]]}, {"site": "Mg2", "mean": 1.99, "tensor": [[2.02, -0.02, 0], [0.02, 2.02, 0], [0, 0, 1.92]]}, {"site": "F1", "mean": -1.11, "tensor": [[-1.13, -0.16, -0.12], [-0.16, -1.11, 0.12], [-0.12, 0.11, -1.09]]}, {"site": "F2", "mean": -1.11, "tensor": [[-1.08, -0.11, 0.12], [-0.12, -1.11, -0.17], [0.11, -0.17, -1.15]]}], "infrared_active_frequencies_cm-1": [67, 69, 105, 130, 139, 162, 175, 202, 225, 230, 246, 276, 283, 300, 476, 506, 513, 529], "permittivity_that_each_adds": [4.08, 0.02, 0.57, 0.99, 0.06, 0.13, 0.18, 0.64, 0.09, 0.0, 0.25, 0.02, 0.24, 0.05, 0.16, 0.0, 0.26, 0.12], "other_optical_frequencies_cm-1": [124, 157, 204, 319, 438, 450], "highest_polar_longitudinal_frequency_cm-1": 599}, "ground_state": {"method": "r²SCAN", "program": "dft", "energy_above_hull_meV_per_atom": 88, "magnetic_order": "none"}, "notes_on_the_results": {"notes": ["Of the 7.87 that the ions add to the mean permittivity, 4.08 comes from the vibration at 67 cm⁻¹ (kinetic energy 79% F and 18% Ba), 0.99 from that at 130 cm⁻¹ (84% F and 15% Mg) and 0.64 from that at 202 cm⁻¹ (42% F, 29% Sr, 17% Mg and 12% Ba). The polar vibrations' mean frequency, weighted by what each adds and taken over inverse squares, is 86 cm⁻¹.", "The lowest optical vibration's kinetic energy is 79% F and 18% Ba, and the highest one's 52% Mg and 48% F."]}, "run_times": {"this_property": ["r²SCAN DFPT Γ-point phonons, permittivity and Born charges with their ground state (12 atoms, 4×4×4 k-mesh, further k-points of its own for the field's response): 35 s on 16 vCPUs (Intel Xeon)."]}}